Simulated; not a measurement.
{"formula": "Rb2WO4", "space_group": "C2/m", "property": "point defect", "of": {"defect": "Ba on Rb's site", "site": ["Rb", "4i", 0.0104, 0, 0.2368]}, "method": {"name": "r²SCAN supercell at one k-point, searched from several starting structures in PBEsol, relaxed in VASP, given its energies by single points in our DFT code, corrected for its size, and set against HSE06's band edges", "program": "VASP 6.6.1 for the supercells' structures, with our DFT code for their energies, our DFT code for the band edges and the permittivity, and pydefect 0.10.1 for the correction", "known_error": "Twenty donors' levels were 0.15 eV from measured ones on average, but the seven deeper than 0.1 eV were 0.4 off and the worst 1.4; formation energies were 0.5 eV off for Schottky and Frenkel pairs, nearly all in halides, and a like calculation of neutral oxygen vacancies was 0.8 eV off. All those tests but the oxygen vacancies' had VASP's energies for the supercells, and not our DFT code's. The cells weren't relaxed again in our DFT code, which would usually change the energies only slightly. A capture's relaxation and emission peak are more sensitive to that."}, "notes": ["Only the nearest neighbours are listed, so longer bonds may be left out. In such a compound of W, HSE06's gap may be too wide as well as too narrow, and the levels' depths err with it. The edges' error also passes into the formation energies of charged states, and of those with a shallow or localised carrier.", "The remaining notes are on the crystal's structure and ground state.", "In a wide-gap oxide of Ti, V, Nb, Ta, Mo or W, the gap in r²SCAN is typically 0 to 15% below the measured edge of absorption, by our tests."], "values": {"host_band_gap_eV": 6.17, "stable_charges": [1, 0], "further_charges_may_be_stable": true, "transition_levels": [{"charges": "+1/0", "above_valence_band_eV": 4.55, "below_conduction_band_eV": 1.63, "kind": "electron localised at the defect"}], "formation_energy_with_fermi_level_at_valence_band_top_eV": {"+1": -4.17, "0": 0.38, "-1": 7.4}, "formation_energy_with_fermi_level_in_mid_gap_eV": -1.08, "growth_for_these_energies": {"favours_the_defect": "most", "chemical_potentials_from_elements_at_0_K_eV": {"Ba": -1.6, "Rb": -0.08}, "in_equilibrium_with": ["elemental W", "solid Ba₃WO₆ (structure by analogy)"]}, "unpaired_electrons": {"+1": 0, "0": 1}, "capture_of_a_carrier": {"charge_before": 0, "captures": "hole", "zero_phonon_line_eV": 4.55, "relaxation_energy_eV": 1.48, "mean_phonon_energy_meV": 59, "huang_rhys_factor": 25.0, "classical_barrier_to_nonradiative_capture_eV": 1.59, "emission_peak_if_radiative_eV": 3.07, "emission_width_at_300_K_eV": 0.77}}, "structure": {"cell": {"a": 12.874, "b": 6.27, "c": 7.874, "beta": 115.82}, "sites": [["Rb", "4i", 0.0104, 0, 0.2368], ["Rb", "4i", 0.3444, 0, 0.2553], ["W", "4i", 0.3257, 0, 0.7774], ["O", "4i", 0.1746, 0, 0.6258], ["O", "4i", 0.4097, 0, 0.6472], ["O", "8j", 0.1421, 0.2681, 0.0782]], "relaxed_in": "r²SCAN", "starting_structure": "a measured one from the Crystallography Open Database"}, "ground_state": {"method": "r²SCAN", "program": "our DFT code", "energy_above_hull_meV_per_atom": 0, "magnetic_order": "none"}, "notes_on_the_results": {"notes": ["Charges from +1 to −1 were calculated, in a supercell of 56 atoms whose images lie 10.1 Å apart. There, at one mean-value k-point, away from Γ, VASP relaxed 13 defect structures with PBEsol, and then, with r²SCAN, the best at each charge that the defect held. A relaxation stops, often at its first step in the second functional, once it is predicted to gain under 4 meV more in the first or 8 meV in the second, and that gain is counted. One that runs out of steps may have up to 50 meV left. The size correction (after Kumagai and Oba) uses a static permittivity of 5.0 to 8.0 by axis. Of two sites it is on the one that is lowest at a charge of +1, by 0.01 eV in PBEsol. Its other charges were started only there, and on another site its levels may differ.", "Aligned by the mean electrostatic potential, HSE06's valence-band top lies 0.71 eV below r²SCAN's, and its conduction-band bottom 0.23 eV above r²SCAN's, whose gap is 5.24 eV with the supercell's settings. These values leave out spin–orbit coupling, which hardly changes the ground state's gap. Unless it is said below, a deep level stays put while those edges move, so its depth changes by that edge's shift.", "The formation energies and levels are from single points in our DFT code with r²SCAN, at the same k-point, on the structures that VASP relaxed: the perfect cell's and the defect's at charges of +1, 0 and −1, and also as the trapped electron distorts it. The elements' energies are our DFT code's too, as the chemical potentials are. The structures, the spins, the orbitals that decide which states count and the relaxation that follows a capture are VASP's. So are r²SCAN's own gap and band edges above, and the energy by which the perfect crystal traps a carrier, which therefore compares only roughly with the energies here.", "At the level (+1/0) the electron is localised on a single W (one with 4 O neighbours). Its energy is taken from the orbital that it fills, in the distorted cell with that orbital empty, since r²SCAN would spread it out, and moves with the conduction-band bottom from r²SCAN to HSE06. It isn't known whether the defect can turn negative, since no starting structure put a second electron into the first one's distortion.", "At a charge of +1, it has 8 O at 2.73 to 3.14 Å, where Rb had 8 O at 2.87 to 3.30 Å. At a charge of 0 the defect has the localised electron. 65% of its orbital is on one W, with 30% in all on four O nearby. The W's 4 bonds to O, of 1.79 Å, lengthen by between 0.04 and 0.07 Å.", "At a charge of 0 the defect can capture a hole from the valence-band top, which frees 4.55 eV. The atoms then move, by 4.2 amu^½ Å in mass-weighted distance, and give 1.48 eV to phonons, so the emission peaks at 3.07 eV. Of that relaxation, 0.36 eV is the correction for the cell's size, mostly for the ions' polarisation beyond it. The motion and its forces are only those within the cell. By the forces that set off that motion, the phonons' mean energy is 59 meV, and so the Huang–Rhys factor is 25. That makes the band 0.70 eV wide at half its height in the cold, and 0.77 eV at 300 K. The two states' parabolas cross 1.6 eV up, which is the classical barrier to capture without light. Any error in HSE06's gap passes into these energies. Stiff modes rule the phonons' mean energy, so the Huang–Rhys factor is a lower bound. The hole is taken from its band's edge, though by this method it first traps itself in this crystal, by 0.66 eV, which would lower the zero-phonon line by as much. In our tests in GaN, this method's emission peaks were 0.15 to 0.9 eV too low.", "By this method an electron also traps itself in the perfect crystal, by 0.80 eV, so no more than the rest of its depth binds it to the defect.", "O₂ is taken as no richer than at 1000 K and 1 bar, and all else is at 0 K. With the Fermi level less than 4.17 eV above the valence-band top its energy is below zero, so it would form until it had pushed the Fermi level back."]}, "run_times": {"this_property": ["Our DFT code, r²SCAN single point (14 atoms, 36 k-points): 11 s on 4 vCPUs (Intel Xeon Platinum 8259CL).", "Our DFT code, HSE06 single point with band energies (14 atoms, 3×3×3 k-mesh, bands at 3 k-points): 88 s on 16 vCPUs (Intel Xeon).", "Our DFT code, r²SCAN single point with band energies (14 atoms, 75 k-points, bands at 4 k-points): 16 s on 4 vCPUs (Intel Xeon 6975P-C).", "Our DFT code, r²SCAN DFPT Γ-point phonons, permittivity and Born charges with their ground state (14 atoms, 36 k-points, further k-points of its own for the field's response): 51 s on 4 vCPUs (Intel Xeon 6975P-C).", "pydefect, finite-size charge corrections, 20 runs: 1 to 3 s each on 4 vCPUs, summing to 44 s.", "Our DFT code, r²SCAN single point, 5 runs (56 atoms, 1 k-point): from 13 s (charged cell) to 37 s on 4 vCPUs (Intel Xeon), summing to 1.8 min.", "Our DFT code, r²SCAN single point with band energies (14 atoms, 75 k-points, bands at 14 k-points): 30 s on 4 vCPUs (Intel Xeon).", "Its runs, timed or not, include those on the perfect crystal, and any on an element, but not those behind its hull of competing phases."]}}